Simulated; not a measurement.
{"formula": "Y6Ag5Zn", "space_group": "Cmmm", "property": "optical response and colour of a metal", "method": {"name": "r²SCAN", "program": "dft", "known_error": "In our tests on 21 metals, its reflectance near 633 nm missed the measured one by 4 percentage points in the median, but by 19 to 28 in copper, TiN and AuAl₂, and in an earlier test by 38 in VN."}, "notes": ["The spectrum is that of independent particles, without local fields or spin–orbit coupling. The free electrons' damping isn't calculated, but taken as 0.1 eV. The transitions between bands are smeared by 0.1 eV, and their lifetimes, which would smooth peaks and dips, are left out.", "A reflectance is a flat surface's at normal incidence, and the colour is that of its mirror reflection in daylight. They and ε are means over polarisations. The film is free-standing and has that mean ε, and the sunlight is AM1.5G. The sphere is far smaller than the wavelength, and a value for a range is a mean over photon energy.", "r²SCAN puts the filled d bands of Ag too high, so any transitions from them begin too low, in a true metal by some tenths of an eV.", "The lowest plasmon is taken as the first energy at which ε₁ rises through zero with an ε₂ under 2, or under 5 if that zero is sharp. The strongest peak of energy loss can lie far higher. Over 8 eV ε₁ often grazes zero, so the plasmon can be many eV wide, and another zero could have counted. Its energy hasn't been tested against measurement."], "structure": {"cell": {"a": 5.12, "b": 15.356, "c": 7.215}, "sites": [["Y", "4k", 0, 0, 0.2514], ["Y", "8n", 0, 0.3342, 0.2511], ["Ag", "2b", 0.5, 0, 0], ["Ag", "4i", 0, 0.1677, 0], ["Ag", "4j", 0, 0.1642, 0.5], ["Zn", "2c", 0.5, 0, 0.5]], "relaxed_in": "r²SCAN", "starting_structure": "a calculated one from the Alexandria database"}, "values": {"unscreened_plasma_energy_of_free_electrons_eV": 3.93, "least_unscreened_plasma_energy_over_polarisations_eV": 3.86, "polarisation_of_plasmon_and_onset": "none, as they are those of the mean ε", "lowest_plasmon_eV": 11.57, "interband_onset_eV": null, "reflectance_percent": {"450 nm": 35, "550 nm": 43, "633 nm": 49, "650 nm": 51}, "permittivity_at_633_nm": {"ε1": -3.1, "ε2": 7.8}, "interband_ε2": {"0.5 eV": 64, "0.75 eV": 51, "1 eV": 25, "1.25 eV": 12, "1.5 eV": 8.4, "2 eV": 7.7, "3 eV": 6.3, "5 eV": 4.5}, "plasmonic_quality_−ε1/ε2_at_633_nm": 0.4, "colour_CIELAB": {"L*": 72, "a*": 2, "b*": 10, "C*": 11}, "sunlight_absorbed_by_an_opaque_piece_percent": 40, "daylight_through_a_10_nm_film_percent": 48, "width_of_hyperbolic_range_eV": 0.0, "absorption_of_a_small_sphere_in_water_um2_per_um3": {"400 to 700 nm": 30, "700 to 1350 nm": 8.1}, "mean_interband_ε2_from_800_to_2500_nm": 30}, "ground_state": {"method": "r²SCAN", "program": "dft", "energy_above_hull_meV_per_atom": 2, "magnetic_order": "none"}, "notes_on_the_results": {"notes": ["The free electrons' plasma energy is 3.93 eV (4.0 along a, 3.9 along b and 3.9 along c). The mean ε₁ first rises through zero at 2.63 eV, but with an ε₂ of 6.8 that is too damped to count as a plasmon. The lowest zero that is sharp, or has little loss, is the plasmon at 11.57 eV.", "Up to 8 eV, the mean ε₂ of the transitions between bands has local peaks of 8.8 at 4.3 eV and 7.0 at 6.0 eV. It is already over 1 at 0.3 eV, the lowest energy that is looked at, so no onset is given. A clear window, in which it stays under 1 just above the plasmon, is looked for only where the plasmon lies under 5 eV.", "At 633 nm, depending on the polarisation, it reflects 49% along a, 49% along b and 47% along c, a contrast of 2 points.", "The absorption of a small sphere of it in water has no strong, clear peak between 0.5 and 5 eV, but rises to 92 μm² per μm³ by 5 eV. The sphere's plasmon needs ε₁ near −3.5 and a small ε₂.", "From 2.59 eV to 2.68 eV, ε₁ is negative for one polarisation and positive for another, and that is the widest of several such stretches. But to count as hyperbolic it has to be larger in size than ε₂ in both, and no such range is 0.05 eV wide. Within that stretch it comes nearest at 2.62 eV, where ε is −0.21 + 6.7i along a, 0.18 + 6.7i along b and −0.11 + 7.1i along c."]}, "run_times": {"this_property": ["r²SCAN single point with independent-particle optics (12 atoms, 192 k-points, 96-point k-mesh for the optics, 199 bands, k·p interpolation between the k-points): 2.6 min on 4 vCPUs (AMD EPYC)."]}}